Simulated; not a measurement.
{"formula": "Ba3Ag3Ga", "space_group": "C2/m", "property": "relaxed structure and formation energy", "method": {"name": "r²SCAN", "program": "dft", "known_error": "On alloys and other crystals with few anions or none in our tests, it missed measured formation enthalpies by 0.05 eV per atom and volumes by 1.5% on average. Its competing phases and elements may have used any of our builds. Put on one zero, their energies agreed within 0.13 meV per atom in nine of ten, but about one magnetic run in fifty ended in another state."}, "notes": ["The hull is built from a list of measured and predicted phases of these elements, in the same method. Most of those were relaxed by a learned potential and then loosely by DFT, which in a few left the potential's cell as it was.", "In our tests the cohesive energies of 22 transition metals missed by 0.4 eV per atom on average, and a compound carries its elements' errors in proportion.", "The states at the Fermi level are averaged over about 0.1 eV.", "A label such as Ba1 counts that element's sites, in the structure's order.", "The formation energy is relative to bcc Ba, fcc Ag and α-Ga.", "Our list of phases has no other structure of this formula, so none was compared."], "structure": {"cell": {"a": 12.433, "b": 4.73, "c": 16.642, "beta": 109.28}, "sites": [["Ba", "4i", 0.0291, 0, 0.3922], ["Ba", "4i", 0.1031, 0, 0.9209], ["Ba", "4i", 0.2448, 0, 0.2389], ["Ag", "4i", 0.3219, 0, 0.4608], ["Ag", "4i", 0.4005, 0, 0.9205], ["Ag", "4i", 0.4514, 0, 0.7596], ["Ga", "4i", 0.2525, 0, 0.601]], "relaxed_in": "r²SCAN", "before_relaxation": {"source": "a calculated one from the Alexandria database", "space_group": "C2/m", "cell": {"a": 12.451, "b": 4.796, "c": 16.679, "beta": 109.62}, "sites": [["Ba", "4i", 0.0307, 0, 0.3913], ["Ba", "4i", 0.1038, 0, 0.9212], ["Ba", "4i", 0.2467, 0, 0.2384], ["Ag", "4i", 0.3349, 0, 0.4592], ["Ag", "4i", 0.3978, 0, 0.9207], ["Ag", "4i", 0.4518, 0, 0.7591], ["Ga", "4i", 0.2537, 0, 0.5985]]}}, "values": {"formation_energy_eV_per_atom": -0.293, "energy_above_hull_meV_per_atom": 47, "cohesive_energy_eV_per_atom": 2.8, "band_gap_eV": 0.0, "states_at_fermi_level_per_eV_per_atom": 0.66, "unenhanced_sommerfeld_coefficient_mJ_per_K2_per_mol_of_atoms": 1.56, "density_g_per_cm3": 5.79, "volume_Å3_per_atom": 33.0, "magnetic_order": "none", "dimensions_of_bonding": 3, "is_polar": false, "nearest_neighbours_Å": {"Ag–Ga": 2.62, "Ag–Ag": 2.95, "Ba–Ag": 3.4}, "neighbours": {"Ba1": "7 Ag at 3.44 to 3.94 Å, 4 Ga (1 at 3.54, 2 at 3.57 and 1 at 3.66 Å) and 4 Ba (1 at 3.89, 1 at 4.27 and 2 at 4.32 Å)", "Ba2": "7 Ag at 3.45 to 3.70 Å and 6 Ba (1 at 4.24, 1 at 4.27 and 4 at 4.42 Å)", "Ba3": "6 Ag at 3.40 to 3.77 Å, 2 Ga at 3.56 Å and 6 Ba (2 at 4.27, 2 at 4.32 and 2 at 4.42 Å)", "Ag1": "3 Ga (2 at 2.62 and 1 at 2.74 Å), 6 Ba (4 at 3.44 to 3.50 and 2 at 3.94 Å) and 2 Ag at 3.47 Å", "Ag2": "2 Ag at 2.95 and 2.97 Å (116° apart) and 7 Ba at 3.45 to 3.70 Å", "Ag3": "1 Ag at 2.95 Å, 1 Ga at 2.96 Å (Ag–Ag–Ga 116°) and 7 Ba at 3.40 to 3.77 Å", "Ga": "4 Ag (2 at 2.62, 1 at 2.74 and 1 at 2.96 Å) and 6 Ba at 3.54 to 3.66 Å"}, "lowest_mixture_of_other_formulas": [{"formula": "BaAg", "space_group": "Pnma", "share_of_atoms": 0.381, "formation_energy_eV_per_atom": -0.267, "structure_is_from": "the Materials Project"}, {"formula": "BaAg2", "space_group": "P6/mmm", "share_of_atoms": 0.357, "formation_energy_eV_per_atom": -0.291, "structure_is_from": "the Materials Project"}, {"formula": "Ba5Ga6", "space_group": "P6_3/mcm", "share_of_atoms": 0.262, "formation_energy_eV_per_atom": -0.515, "structure_is_from": "the Materials Project"}], "energy_above_that_mixture_meV_per_atom": 47}, "notes_on_the_results": {"notes": ["DFT reaches this structure both by itself and after a learned potential has taken the relaxation's first steps. No distortion of lower symmetry was looked for, except any that an order of spins or orbitals brings, so the crystal may be unstable against one.", "The BaAg₂ in the mixture lies 7 meV per atom below a measured form, which is in space group Imma (COD 2009180).", "No lower state came from starting with parallel or opposed spins."]}, "run_times": {"relaxation_and_ground_state": ["The learned potential PET-MAD, first guess at the structure, which DFT may not use (14 atoms): 14 s on 4 vCPUs (AMD EPYC).", "r²SCAN single point, 3 runs (14 atoms): from 35 s (80 k-points, light settings) to 92 s (25 k-points, spin-polarised) on 4 vCPUs (Intel Xeon), summing to 3.0 min.", "r²SCAN single point, 11 runs: from 10 s (14 atoms, 96 k-points, light settings) to 52 s (28 atoms, 48 k-points, spin-polarised, light settings) on 16 vCPUs (Intel Xeon), summing to 4.5 min.", "r²SCAN relaxation, 2 runs (14 atoms, 5 steps): 12 s (36 k-points) and 24 s (108 k-points) on 16 vCPUs (Intel Xeon).", "r²SCAN single point with band energies (14 atoms, 120 k-points, bands at 168 k-points): 35 s on 16 vCPUs (Intel Xeon).", "Together these used 1.7 vCPU-hours."]}}